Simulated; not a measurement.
{"formula": "La2Ni3Ge5", "space_group": "Ibam", "property": "Bader charges", "method": {"name": "r²SCAN, with Bader's analysis of the density", "program": "our DFT code", "known_error": "In our tests on over 100 crystals, our DFT code's and VASP's mean charges of an element differed by 0.01 e in the median, and by about 0.3 e at most, in perchlorates, where our DFT code's match a calculation with all the electrons."}, "notes": ["Sites are numbered by element in the order of the structure's list, and are given only where an element's atoms differ by 0.05 e or more.", "A Bader charge is not an oxidation state: in a salt it's usually smaller, and in an alloy it also counts how the atoms share the space.", "Our own script averages the atoms' charges, and gives any maximum of the density on a bond between two like atoms of a non-metal or metalloid to those atoms.", "Electrons between the atoms, as in an electride, count as an atom's unless the density has a maximum there."], "values": {"mean_charges_e": {"La": 1.5, "Ni": -0.4, "Ge": -0.36}, "charges_of_unlike_sites_e": {"Ni1": -0.27, "Ni2": -0.46, "Ge1": -0.29, "Ge2": -0.32, "Ge3": -0.44}, "mean_basin_volumes_Å3": {"La": 20.7, "Ni": 14.5, "Ge": 18.3}}, "structure": {"cell": {"a": 9.837, "b": 11.934, "c": 6.013}, "sites": [["La", "8j", 0.241, 0.3694, 0], ["Ni", "4a", 0, 0, 0.25], ["Ni", "8j", 0.1113, 0.6321, 0], ["Ge", "4b", 0.5, 0, 0.25], ["Ge", "8g", 0, 0.2419, 0.25], ["Ge", "8j", 0.1472, 0.105, 0]], "relaxed_in": "r²SCAN", "starting_structure": "a calculated one from the Open Quantum Materials Database"}, "ground_state": {"method": "r²SCAN", "program": "our DFT code", "energy_above_hull_meV_per_atom": 10, "magnetic_order": "none"}, "run_times": {"this_property": ["Our DFT code, r²SCAN single point with Bader charges (20 atoms, 288 k-points): 54 s on 16 vCPUs (Intel Xeon)."]}}